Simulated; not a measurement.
{"formula": "Cs4UO2(CO3)3", "space_group": "C2/c", "property": "refractive index and optical absorption", "method": {"name": "r²SCAN by independent particles, moved to HSE06's gap, without excitons, local fields, phonons or spin–orbit coupling", "program": "dft", "known_error": "In our tests on 54 crystals with direct gaps over 1.2 eV, it missed the refractive index measured below the gap by 3% on average, while Abbe numbers were about a quarter too high, and absorption near the edge was often only half the measured."}, "notes": ["The onsets share the error of HSE06's gap.", "Coordinates of k are in the reciprocal axes of the conventional cell.", "The remaining notes are on the crystal's structure and ground state.", "Where empty 5f levels set the gap, that in r²SCAN can be far narrower than a hybrid functional's, and we haven't tested it against measurement.", "With spin–orbit coupling a gap in r²SCAN is usually too narrow, so it needn't be nearer the real one than the gap without."], "caution": "Some of these results are doubtful; see the notes after them.", "structure": {"cell": {"a": 11.592, "b": 9.636, "c": 12.979, "beta": 93.67}, "sites": [["Cs", "8f", 0.1073, 0.1727, 0.0394], ["Cs", "8f", 0.1855, 0.3325, 0.3461], ["U", "4e", 0, 0.685, 0.25], ["C", "4e", 0, 0.9847, 0.25], ["C", "8f", 0.1151, 0.4609, 0.5933], ["O", "4e", 0, 0.115, 0.25], ["O", "8f", 0.038, 0.0888, 0.6747], ["O", "8f", 0.0579, 0.4742, 0.1622], ["O", "8f", 0.0923, 0.3282, 0.5865], ["O", "8f", 0.1435, 0.3152, 0.8158], ["O", "8f", 0.1877, 0.4808, 0.0407]], "relaxed_in": "r²SCAN", "starting_structure": "a calculated one from the Materials Project"}, "values": {"refractive_index_at_long_wavelengths": 1.64, "electronic_permittivity": 2.7, "refractive_index_at_589_nm": 1.67, "refractive_index_at_589_nm_by_polarisation": {"at 45° from c": 1.61, "along b": 1.69, "at 42° from a": 1.7}, "birefringence_at_long_wavelengths": 0.072, "birefringence_at_589_nm": 0.084, "abbe_number": 40, "onset_of_direct_absorption_at_1_per_μm_eV": 4.18, "onset_above_band_gap_eV": 0.0, "onset_of_direct_absorption_at_10_per_μm_eV": 4.95, "direct_absorption_at_589_nm_per_μm": 0, "efficiency_of_an_ideal_solar_cell_0.5_μm_thick_by_direct_absorption_percent": 0.0}, "ground_state": {"method": "r²SCAN", "program": "dft", "energy_above_hull_meV_per_atom": 0, "magnetic_order": "none"}, "notes_on_the_results": {"notes": ["Every transition is moved up by 1.68 eV, which makes the least direct gap 4.18 eV, as in HSE06. That is also its band gap.", "The transition across r²SCAN's least direct gap, at the zone-boundary point k = (0.5, 0.5, 0), is weak: its Kane energy 2|p|²/m is 0.02 eV, as a mean over polarisations. That is summed over the 4 transitions within about 0.03 eV of the lowest. No transition at that point up to 3.0 eV higher has a mean Kane energy of 1 eV.", "Some polarisation reaches 1 per μm at 4.18 eV, and at 5.72 eV all of them do, a spread of 1.54 eV. The first polarisation lies at 39° from a and the last at 20° from a, 18° apart. In between, the strongest absorption falls back to 0.00 per μm, at 4.65 eV.", "Up to 11 eV, the mean ε₂, smoothed by 0.1 eV, has 7 peaks, of which the lowest in energy and the most prominent are 2.4 at 5.0 eV, 0.93 at 6.5 eV, 2.9 at 8.8 eV and 2.8 at 9.4 eV.", "With an empty 5f shell, the real absorption can begin far under HSE06's gap. UO₃'s begins about 1 eV under it (Wei et al., Chem. Sci. 16, 6744, 2025), and uranyl salts absorb from 2.5 eV (Skrodzki et al., Sci. Rep. 8, 11629, 2018), though our HSE06 gives UO₂F₂ a gap of 5.0 eV. If p, d or f levels of uranium form a band edge, spin–orbit coupling mixes them, which can brighten a weak or forbidden transition, though not one that parity forbids, and can shrink the spread between polarisations. r²SCAN misplaces the f levels of uranium, so the transitions from or to them are unreliable.", "Spin–orbit coupling, which is left out, narrows the least direct gap by 0.19 eV, and may move the onsets by as much.", "A uranyl group also absorbs light from about 2.5 eV (Skrodzki et al., 2018, Sci. Rep. 8, 11629), by an excitation within the group, which a band gap leaves out."]}, "run_times": {"this_property": ["HSE06 single point with band energies (38 atoms, 16 k-points, bands at 5 k-points): 4.3 min on 32 vCPUs (AMD EPYC).", "r²SCAN single point with independent-particle optics, 2 runs (38 atoms, 30 k-points): 31 s (1 k-point for the optics, 91 empty bands) and 14 min (165 empty bands, k·p interpolation between the k-points) on 16 vCPUs (AMD EPYC).", "Together these used 6.1 vCPU-hours."]}}